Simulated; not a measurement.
{"formula": "Ba3SmIr2O9", "space_group": "P6_3/mmc", "property": "orbital make-up of the electronic states", "method": {"name": "r²SCAN, with Löwdin's projections of the states", "program": "our DFT code", "known_error": "In our tests on 61 crystals, our DFT code and VASP agreed within 0.05 eV on a centre and 1 point on a share nine times in ten, but another choice of orbitals often changes a share by 10 to 60% of itself, and typically moves a centre by 0.1 eV, or by 0.3 for an early metal's d and 0.7 for a metal's p."}, "notes": ["Our DFT code projects the states on free atoms' orbitals, made orthogonal by Löwdin's method, and our own script averages over energy, so counts and shares are approximate.", "A shell's centre is the mean energy of the middle 80% of its filled states, over all its element's atoms, and its marks are the means around their 10% and 90% points. Its count includes its share of the bonds, so a formally empty shell has one too.", "What a shell has below the lowest energy that is counted, as in the 2s bands of N, O and F, is left out, so its count can be short.", "Energies are from the Fermi level, and states are counted down to −12 eV, or −17 for Ba 5p. A shell may have gaps between its marks, so its centre is a mean and needn't be a level. Weight in a distant band can pull a mark far out, and the centre too.", "Densities of states are of both spins, and are converged to about 5%, except beside narrow peaks and in dips. Those at the Fermi level are averaged over about 0.1 eV, so beside a steep edge they take in its tail.", "The rest of the states lies in shells that aren't named, such as most elements' outer s, or in no orbital, as between the atoms. Most metals' empty p shells aren't projected on, so their neighbours' counts and shares take in part of that weight.", "The empty d shell of Ba is projected on for the shares, and not for the counts.", "The d shells of Ba and Sm are wide enough to take in part of the neighbours' states, so their weight in the filled states and at the Fermi level can be too high.", "These states are calculated without spin–orbit coupling, which would split Ba 5p and Ir 5d.", "The remaining notes are on the crystal's structure and ground state.", "Sm is calculated as trivalent, with its 4f electrons held in the core, so their moment and levels are left out. Its PAW file is pslibrary's, regenerated with an added f projector that was set by agreement with VASP.", "Without a U, r²SCAN can turn an insulating oxide or halide with moments into a metal.", "The ground state's values with spin–orbit coupling are our DFT code's without it, plus the changes that VASP finds in r²SCAN, since our DFT code can't add it with our PAW files that hold 4f electrons in the core.", "r²SCAN can give a metal moments that are too large, or that the real one lacks, and can choose the wrong order."], "caution": "The crystal's structure or ground state is in some doubt; see the notes after the results.", "values": {"filled_shells": {"Ba 5p": {"electrons_per_atom": 5.9, "centre_eV": -12.28, "lower_mark_eV": -12.5, "upper_mark_eV": -11.6}, "Sm 5d": {"electrons_per_atom": 1.4, "centre_eV": -3.72, "lower_mark_eV": -6.4, "upper_mark_eV": -1.2}, "Ir 5d": {"electrons_per_atom": 6.5, "centre_eV": -4.24, "lower_mark_eV": -7.0, "upper_mark_eV": -0.3}, "O 2p": {"electrons_per_atom": 5.0, "centre_eV": -3.53, "lower_mark_eV": -6.2, "upper_mark_eV": -1.5}}, "states_at_the_fermi_level_per_eV_per_atom": 0.28, "mean_states_per_eV_per_atom_in_ranges_from_the_fermi_level": {"−1.5 to 0 eV": 0.38, "−0.3 to 0 eV": 0.6, "0 to 0.3 eV": 0.21, "0 to 1.5 eV": 0.13}, "shares_at_the_fermi_level_percent": {"Ir 5d": 49, "O 2p": 45, "Ba 5d": 3, "the rest": 2}, "states_at_the_fermi_level_per_eV_per_atom_of_its_element": {"Ba 5d": 0.045, "Sm 5d": 0.02, "Ir 5d": 1.03, "O 2p": 0.21}}, "structure": {"cell": {"a": 5.925, "c": 14.725}, "sites": [["Ba", "2b", 0, 0, 0.25], ["Ba", "4f", "1/3", "2/3", 0.0962], ["Sm", "2a", 0, 0, 0], ["Ir", "4f", "1/3", "2/3", 0.666], ["O", "6h", 0.5086, 0.0172, 0.25], ["O", "12k", 0.1783, 0.3566, 0.5898]], "relaxed_in": "r²SCAN", "starting_structure": "a calculated one from the Materials Project"}, "ground_state": {"method": "r²SCAN", "program": "our DFT code", "energy_above_hull_meV_per_atom": 0, "magnetic_order_without_4f_moments": "ferromagnetic", "kind_of_order_is_decided_in_this_method": false}, "notes_on_the_results": {"notes": ["Within 1.5 eV of the Fermi level the density of states, per eV and atom and averaged over about 0.1 eV, is highest (0.68) at −0.45 eV. It stays above half of that from −0.68 to −0.03 eV. Within 1.5 eV of the Fermi level it is lowest (0.000) at the upper end of that range.", "The remaining notes are on the crystal's structure and ground state.", "The magnetic order is undecided, since the lowest states are too close to rank with confidence."]}, "run_times": {"this_property": ["Our DFT code, r²SCAN single point with density of states, 2 runs (30 atoms, 147 k-points, 845-point k-mesh for the density of states, spin-polarised): 94 s each on 16 vCPUs (AMD EPYC).", "Of these, the runs added for the analysis of the shells (methods run: r²SCAN) used 25 vCPU-minutes.", "Of these, the runs added for the analysis of the Fermi level (methods run: r²SCAN) used 25 vCPU-minutes.", "A calculation may also rest on runs that weren't added for it."]}}